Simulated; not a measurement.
{"formula": "Ga2AlAsSe3", "space_group": "Cm", "property": "refractive index and optical absorption", "method": {"name": "r²SCAN+rVV10 by independent particles, moved to HSE06's gap, without excitons, local fields, phonons or spin–orbit coupling", "program": "dft", "known_error": "In our tests on 54 crystals with direct gaps over 1.2 eV, it missed the refractive index measured below the gap by 3% on average, while Abbe numbers were about a quarter too high, and absorption near the edge was often only half the measured."}, "notes": ["The onsets share the error of HSE06's gap. In our tests on 150 semiconductors to which it gave 1 to 4 eV, HSE06 missed the measured gap by 0.3 eV on average, and was up to about 1 eV too narrow in ionic ones."], "caution": "Some of these results are doubtful; see the notes after them.", "structure": {"cell": {"a": 13.002, "b": 3.873, "c": 6.789, "beta": 99.18}, "sites": [["Ga", "2a", 0, 0, 0], ["Ga", "2a", 0.4921, 0, 0.5077], ["Al", "2a", 0.2289, 0, 0.7672], ["As", "2a", 0.4212, 0, 0.8173], ["Se", "2a", 0.1817, 0, 0.0811], ["Se", "2a", 0.681, 0, 0.548], ["Se", "2a", 0.9214, 0, 0.3102]], "relaxed_in": "r²SCAN+rVV10", "starting_structure": "a calculated one, made by putting other elements into a structure from the Materials Project or the Crystallography Open Database and relaxing it with the learned potential PET-OMat"}, "values": {"refractive_index_at_long_wavelengths": 2.68, "electronic_permittivity": 7.17, "refractive_index_at_589_nm": 2.9, "refractive_index_at_589_nm_by_polarisation": {"along b": 2.86, "at 27° from a": 2.91, "at 36° from c": 2.94}, "birefringence_at_long_wavelengths": 0.034, "birefringence_at_589_nm": 0.085, "abbe_number": null, "onset_of_direct_absorption_at_1_per_μm_eV": 2.31, "onset_above_band_gap_eV": 0.93, "onset_of_direct_absorption_at_10_per_μm_eV": 3.15, "direct_absorption_at_589_nm_per_μm": 0.86, "efficiency_of_an_ideal_solar_cell_0.5_μm_thick_by_direct_absorption_percent": 17.5}, "ground_state": {"method": "r²SCAN+rVV10", "program": "dft", "energy_above_hull_meV_per_atom": 28, "magnetic_order": "none"}, "notes_on_the_results": {"notes": ["Every transition is moved up by 0.52 eV, which makes the least direct gap 1.48 eV, as in HSE06. The band gap in HSE06 is 1.38 eV, and without phonons nothing is absorbed between the two.", "The transition across r²SCAN+rVV10's least direct gap, at Γ, is weak: its Kane energy 2|p|²/m is 0.79 eV, as a mean over polarisations. The first transition at that point whose mean Kane energy is 1 eV or more lies 0.85 eV higher.", "Direct absorption that is under 1 per μm, but can still matter in a thick piece, begins at the least direct gap of 1.48 eV.", "Some polarisation reaches 1 per μm at 1.56 eV, and at 2.48 eV all of them do, a spread of 0.92 eV. The first polarisation lies along b and the last at 9° from a, 90° apart. In between, the strongest absorption falls back to 2.0 per μm, at 2.02 eV.", "Up to 8 eV, the mean ε₂, smoothed, has a peak of 13 at 6.0 eV.", "Light of 589 nm lies above the direct gap, so the index there is the real part of a complex one, which we haven't tested and which can change fast with the wavelength. The mean index rises by 0.2295 from 656 to 486 nm, for an Abbe number of 8.3, which doesn't count, since the crystal absorbs at or near those wavelengths.", "Sunlight (AM1.5G) offers 33.8 mA/cm² above the band gap of 1.38 eV, of which a film 500 nm thick on a mirror, with no reflection at its front, absorbs 17.9 by direct transitions. With only the radiative loss of a perfect absorber with that gap, a film's efficiency would be 17.5%.", "The remaining notes are on the crystal's structure and ground state.", "At its size, the gap in r²SCAN+rVV10 is typically 20 to 40% too narrow, by our tests, and can be under half the real one."]}, "run_times": {"this_property": ["HSE06 single point with band energies (7 atoms, 96 k-points, bands at 3 k-points): 39 s on 16 vCPUs (Intel Xeon).", "r²SCAN+rVV10 single point with independent-particle optics, 2 runs (7 atoms, 192 k-points): 50 s (1 k-point for the optics, 11 empty bands) and 19 min (32 empty bands) on 4 vCPUs (AMD EPYC).", "Together these used 89 vCPU-minutes."]}}